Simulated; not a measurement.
{"property": "segregation of a dopant, solute or vacancy to a planar fault", "host": "Cu", "host_structure": "fcc", "fault": "extrinsic stacking fault on (1 1 1)", "guest": "Pb on a site of Cu", "series": ["Guests on sites of Cu at the extrinsic stacking fault on (1 1 1) in fcc Cu"], "definition": "A segregation energy is that of the cell with the guest at a site, less that with it at the reference, 12.4 Å from the fault's middle. A negative one means that the fault binds the guest.", "method": "r²SCAN, with plane waves and PAW, in a fixed periodic cell of 156 sites, in which the faults lie 27 Å apart and the guest 8.8 Å from its images. The learned potential PET-MAD, which knows no charge, relaxed 15 starts, with the guest or its neighbours pushed off each site. r²SCAN relaxed every atom, from each ideal site, keeping each start's symmetry. The plane waves faded out smoothly about a cutoff of 450 eV, with Gaussian smearing of 0.2 eV, and energies are taken to zero width. It was relaxed on 4×4×1 k-points, and its energy is on 7×7×2. The DFT code's search for lower electronic states ran on each final structure, on the coarser mesh, and included magnetic ones. PBEsol and RPBE repeated the main sites as single points on r²SCAN's structures, at 360 and 360 eV. The structures were scaled by 0.997 for PBEsol and 1.027 for RPBE, which brings the pure host to that functional's own volume. There is no spin–orbit coupling, and no vibration or temperature. Neighbours are listed out to 3.08 Å, or to 1.22 times the nearest one's distance if that is more.", "known_errors": "No segregation energy has been checked directly. The changes that they imply in an intrinsic fault's energy missed their check against four measured alloys of Cu and Ag, with 5 to 10% of solute: all fell, as measured, but the median error was 75% (8 mJ/m²), and the three of Cu fell too far. Wider or longer cells, or denser k-meshes, moved the energies of ten substitutional solutes in nonmagnetic elemental metals by 0.005 eV (5%) on average, and at most by 0.02. Larger cells weren't tried in compounds. A search with three times the starts and no symmetry changed one of 13 cases drawn at random, none of them an interstitial, by over 0.01 eV. That was Ni in TiN, by 0.06, which can leave its site in several directions. A metal's expansion is an estimate, corrected by the finer mesh's stress and a guessed stiffness, and can differ by 0.05 Å from its relaxed structure's.", "segregation_energy_on_the_site_nearest_the_fault's_middle_eV": {"r2SCAN": -0.089, "PBEsol": -0.098, "RPBE": -0.063}, "agreement": "The methods agree on the sign. They span 0.035, or 42% of their mean size.", "sites": [{"height_ang": 0.0, "segregation_energy_eV": {"r2SCAN": -0.089, "PBEsol": -0.098, "RPBE": -0.063}, "r2SCAN": {"without_the_guest": {"stacking": "cubic", "neighbours_ang": "12 Cu at 2.529", "bader_charge_e": 0.0}, "neighbours_ang": "6 Cu at 2.632, 6 Cu at 2.663", "move_off_the_site_ang": 0.0, "bader_charge_e": 0.12, "segregation_on_the_coarser_mesh_eV": -0.06}}, {"height_ang": -2.07, "segregation_energy_eV": {"r2SCAN": -0.072, "PBEsol": -0.075, "RPBE": -0.054}, "r2SCAN": {"without_the_guest": {"stacking": "hexagonal", "neighbours_ang": "12 Cu at 2.530", "bader_charge_e": 0.0}, "neighbours_ang": "6 Cu at 2.632, 6 Cu at 2.666", "move_off_the_site_ang": 0.0, "bader_charge_e": 0.12, "segregation_on_the_coarser_mesh_eV": -0.049}}, {"height_ang": -4.14, "segregation_energy_eV": {"r2SCAN": -0.046}, "r2SCAN": {"without_the_guest": {"stacking": "cubic", "neighbours_ang": "9 Cu at 2.528, 3 Cu at 2.532", "bader_charge_e": 0.0}, "neighbours_ang": "6 Cu at 2.632, 6 Cu at 2.665", "move_off_the_site_ang": 0.0, "bader_charge_e": 0.12, "segregation_on_the_coarser_mesh_eV": -0.034}}, {"height_ang": -10.33, "segregation_energy_eV": {"r2SCAN": 0.0}, "r2SCAN": {"without_the_guest": {"stacking": "cubic", "neighbours_ang": "12 Cu at 2.528", "bader_charge_e": 0.0}, "neighbours_ang": "6 Cu at 2.633, 6 Cu at 2.666", "move_off_the_site_ang": 0.0, "bader_charge_e": 0.13, "segregation_on_the_coarser_mesh_eV": 0.0}}, {"height_ang": -12.39, "role": "the reference", "stands_at_eV": 0.0, "r2SCAN": {"without_the_guest": {"stacking": "cubic", "neighbours_ang": "12 Cu at 2.528", "bader_charge_e": 0.0}, "neighbours_ang": "6 Cu at 2.633, 6 Cu at 2.667", "move_off_the_site_ang": 0.0, "bader_charge_e": 0.13}}], "change_in_the_fault's_energy_for_each_percent_of_those_sites_mJ_per_m2": {"about": "It's an estimate for dilute guests spread at random, with no segregation. One part sums the energies on the 5 atomic planes of Cu nearest the fault, and is uncertain by about 0.7, from the reference alone. The other is from the fault's own stress, as each per cent changes the lattice by +0.419%, taken as alike along all axes.", "r2SCAN": -8.1, "its_parts": {"from_the_sites": -9.4, "from_the_lattice": 1.3}}, "relaxation_volume_at_the_reference_from_the_cell's_pressure_r2SCAN_ang3": 14.4, "clean_fault_r2SCAN": {"energy_mJ_per_m2": 52.7, "expansion_along_the_normal_ang": 0.01, "volume_for_each_site_ang3": 11.43}, "perfect_crystal_r2SCAN": {"space_group": "Fm-3m (225)", "unstrained_cell_to_which_the_indices_refer": {"a_ang": 3.576, "b_ang": 3.576, "c_ang": 3.576, "alpha": 90.0, "beta": 90.0, "gamma": 90.0}, "bulk_modulus_at_fixed_shape_and_sites_GPa": 162}, "structures_r2SCAN": {"about": "The atoms are those nearest the guest, in Å from it, with z along the fault's normal.", "cell_ang": [[7.585, -4.379, 0.0], [0.0, 8.759, 0.0], [0.0, 0.0, 26.848]], "at_a_height_of_0.0_ang": ["Pb 0.000 0.000 0.000", "Cu 1.316 2.280 0.000", "Cu 2.632 0.000 0.000", "Cu -1.316 -2.280 0.000", "Cu 1.316 -2.280 0.000", "Cu -2.632 0.000 0.000", "Cu -1.316 2.280 0.000", "Cu -1.320 -0.762 -2.184", "Cu 0.000 1.525 -2.184", "Cu -1.320 0.762 2.184", "Cu 1.320 -0.762 -2.184", "Cu 0.000 -1.525 2.184", "Cu 1.320 0.762 2.184", "Cu -2.526 -1.459 2.095", "Cu 2.526 1.459 -2.095", "Cu 2.526 -1.459 2.095", "Cu 0.000 -2.917 -2.095", "Cu 0.000 2.917 2.095", "Cu -2.526 1.459 -2.095", "Cu 0.000 0.000 -4.187", "Cu 0.000 0.000 4.187", "Cu 3.793 2.190 0.000", "Cu 0.000 4.379 0.000", "Cu 3.793 -2.190 0.000", "Cu -1.265 3.670 -2.094", "Cu -2.545 2.930 2.094", "Cu 2.545 -2.930 -2.094", "Cu 1.265 -3.670 2.094"], "at_the_reference": ["Pb 0.000 0.000 0.000", "Cu 1.316 2.280 0.000", "Cu 2.633 0.000 0.000", "Cu -1.316 -2.280 0.000", "Cu 1.316 -2.280 0.000", "Cu -2.633 0.000 0.000", "Cu -1.316 2.280 0.000", "Cu 1.321 0.763 -2.187", "Cu -1.321 -0.763 2.187", "Cu 1.321 -0.763 2.187", "Cu 0.000 -1.525 -2.187", "Cu 0.000 1.525 2.187", "Cu -1.321 0.763 -2.187", "Cu 2.523 1.457 2.091", "Cu -2.523 -1.457 -2.091", "Cu 0.000 -2.913 2.091", "Cu 2.523 -1.457 -2.091", "Cu -2.523 1.457 2.091", "Cu 0.000 2.913 -2.091", "Cu 3.793 2.190 0.000", "Cu 0.000 -4.379 0.000", "Cu -3.793 2.190 0.000", "Cu 2.549 -2.929 2.091", "Cu 1.263 -3.672 -2.091", "Cu -1.263 3.672 2.091", "Cu -2.549 2.929 -2.091", "Cu 1.266 0.731 4.190", "Cu 0.000 -1.461 4.190", "Cu -1.266 0.731 4.190", "Cu -1.266 -0.731 -4.190"]}, "run_times": ["r²SCAN relaxation of the perfect crystal, in the DFT code (1 atoms): 12 s on 8 vCPUs (AMD EPYC).", "r²SCAN relaxation of a fault, with single points of it and of the perfect crystal, in the DFT code (13 atoms): 270 s on 16 vCPUs (AMD EPYC).", "a search of a guest's sites and forms on the learned potential PET-MAD (156 atoms): 67 s on 16 vCPUs (AMD EPYC).", "r²SCAN runs of the wide cell without a guest, in the DFT code, 2 runs (156 atoms): 122 to 492 s each on 16 vCPUs (Intel Xeon, Intel Xeon 6975P-C).", "r²SCAN relaxation and single point of a guest at one site, in the DFT code, 5 runs (156 atoms): 1,164 to 3,567 s each on 16 vCPUs (AMD EPYC 9755, Intel Xeon, Intel Xeon 6975P-C, Intel Xeon Platinum 8488C).", "PBEsol search for the perfect crystal's volume, in the DFT code (1 atoms): 4 s on 8 vCPUs (AMD EPYC).", "PBEsol single points on r²SCAN's structures, in the DFT code, 3 runs (156 atoms): 643 to 1,032 s each on 16 vCPUs (AMD EPYC, AMD EPYC 9755, Intel Xeon 6975P-C).", "RPBE search for the perfect crystal's volume, in the DFT code (1 atoms): 6 s on 8 vCPUs (AMD EPYC).", "RPBE single points on r²SCAN's structures, in the DFT code, 3 runs (156 atoms): 231 to 620 s each on 16 vCPUs (AMD EPYC, Intel Xeon 6975P-C)."]}